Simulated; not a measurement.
{"formula": "BaInAlF6", "space_group": "P3m1", "property": "spin–orbit splittings at the band edges", "method": {"name": "r²SCAN with spin–orbit coupling", "program": "dft", "known_error": "In our tests on 11 semiconductors with no atom heavier than tellurium, r²SCAN's split-off energies were typically 5% under the measured ones (in Carrier and Wei, arXiv:cond-mat/0403409), while its gaps are usually too narrow, and its spin splittings have had only one test against measurement (Sakano et al., arXiv:1205.3005)."}, "notes": ["The bands, and so the gap, were made self-consistent with spin–orbit coupling, with no atom moved.", "Coordinates of k are in the reciprocal axes of the conventional cell.", "The remaining notes are on the crystal's structure and ground state.", "The gap of a halide in r²SCAN is typically 25 to 35% too narrow, by our tests."], "structure": {"cell": {"a": 5.639, "c": 4.739}, "sites": [["Ba", "1a", 0, 0, 0], ["In", "1b", "1/3", "2/3", 0.4555], ["Al", "1c", "2/3", "1/3", 0.6624], ["F", "3d", 0.514, 0.486, 0.8815], ["F", "3d", 0.8236, 0.1764, 0.4579]], "relaxed_in": "r²SCAN", "starting_structure": "a calculated one from the Alexandria database"}, "values": {"r²SCAN_gap_without_the_coupling_eV": 4.47, "r²SCAN_gap_with_the_coupling_eV": 4.45, "valence_top_at": "H", "conduction_bottom_at": "near k = (0.01, 0, 0.5)", "valence_spin_splitting_meV": 2, "conduction_spin_splitting_meV": 1, "conduction_spin_splitting_coefficient_α_eV_Å": "under 0.05"}, "ground_state": {"method": "r²SCAN", "program": "dft", "energy_above_hull_meV_per_atom": 50, "magnetic_order": "none"}, "notes_on_the_results": {"notes": ["Without the coupling, neither edge is a threefold level that lies clear of the other bands, so no split-off energy is given.", "Spins at the valence edge: the band's two branches lie 2.2 meV apart. The edge is a valley away from the k-points at which time reversal makes them meet, so it has no linear coefficient.", "Spins at the conduction edge: the band's two branches lie within 1 meV of each other. Near A they have no splitting that is linear in k, or one with a coefficient under 0.05 eV Å. The fit gives about 0.035, which is too small to be resolved here."]}, "run_times": {"this_property": ["r²SCAN+SOC single point with band energies (9 atoms, 80 k-points, with a search for the band edges over many further k-points): 18 s on 16 vCPUs (AMD EPYC)."]}}